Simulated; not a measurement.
{"formula": "Cs2TiCl6", "space_group": "Fm-3m", "property": "dielectric response", "method": {"name": "r²SCAN perturbation theory for the field, and r²SCAN+rVV10 finite displacements for the vibrations, at 0 K", "program": "dft", "known_error": "In our tests against measurements, in r²SCAN, electronic permittivities under 5, in transition metals' compounds, were typically 10% off (4 crystals), and static ones under 20 were 4% off (85, mostly measured at room temperature)."}, "notes": ["The indices and the reflectance, at normal incidence, hold well below the gap and above the vibrations, and the polarisability is by Clausius and Mossotti's relation.", "Tensors have x along a and y in the plane of a and b, and a Born tensor is that of the atom at its site's listed position, with a row for each direction of the field.", "The listed frequencies are harmonic, at Γ and transverse, with each degenerate set given once. Stability away from Γ wasn't calculated.", "The remaining notes are on the crystal's structure and ground state.", "The gap of a halide in r²SCAN+rVV10 is typically 25 to 35% too narrow, by our tests."], "values": {"static_permittivity": 5.82, "electronic_permittivity": 3.17, "ionic_permittivity": 2.65, "refractive_index": 1.78, "principal_refractive_indices": [1.78, 1.78, 1.78], "birefringence": 0.0, "reflectance_below_the_gap": 0.079, "electronic_polarisability_Å3_per_formula_unit": 26.2, "static_permittivity_tensor": [[5.82, 0, 0], [0, 5.82, 0], [0, 0, 5.82]], "electronic_permittivity_tensor": [[3.17, 0, 0], [0, 3.17, 0], [0, 0, 3.17]], "born_charges_e": [{"site": "Cs", "mean": 1.33}, {"site": "Ti", "mean": 4.18}, {"site": "Cl", "mean": -1.14, "tensor": [[-1.94, 0, 0], [0, -0.74, 0], [0, 0, -0.74]]}], "infrared_active_frequencies_cm-1": [80, 189, 326], "permittivity_that_each_adds": [1.36, 0.3, 0.99], "other_optical_frequencies_cm-1": [58, 75, 121, 187, 233, 320], "highest_polar_longitudinal_frequency_cm-1": 376}, "structure": {"cell": {"a": 10.149}, "sites": [["Cs", "8c", 0.25, 0.25, 0.25], ["Ti", "4a", 0, 0, 0], ["Cl", "24e", 0.2318, 0, 0]], "relaxed_in": "r²SCAN+rVV10", "starting_structure": "a measured one from the Crystallography Open Database"}, "ground_state": {"method": "r²SCAN+rVV10", "program": "dft", "energy_above_hull_meV_per_atom": 0, "magnetic_order": "none"}, "notes_on_the_results": {"notes": ["Of the 2.65 that the ions add to the mean permittivity, 1.36 comes from the vibration at 80 cm⁻¹ (kinetic energy 49% Cs, 39% Cl and 12% Ti), 0.99 from that at 326 cm⁻¹ (57% Ti and 43% Cl) and 0.30 from that at 189 cm⁻¹ (78% Cl and 22% Ti). The polar vibrations' mean frequency, weighted by what each adds and taken over inverse squares, is 108 cm⁻¹.", "The lowest optical vibration's kinetic energy is 99% Cs, and the highest one's 57% Ti and 43% Cl.", "The structure's symmetry forbids piezoelectricity."]}, "run_times": {"this_property": ["r²SCAN+rVV10 finite-difference Γ-point phonons with their ground state (9 atoms, 4×4×4 k-mesh): 13 s on 16 vCPUs (AMD EPYC).", "r²SCAN DFPT permittivity and Born charges with their ground state (9 atoms, 4×4×4 k-mesh, further k-points of its own for the field's response): 17 s on 4 vCPUs (AMD EPYC).", "Together these used 4.6 vCPU-minutes."]}}